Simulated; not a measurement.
{"formula": "RbUOSe2", "space_group": "P2_1/m", "property": "electric field gradients and quadrupole couplings", "method": {"name": "r²SCAN+rVV10", "program": "dft", "known_error": "In our tests on 74 crystals, none a known magnet or with a U, 83 quadrupole couplings lay typically 10% from the measured ones, but small ones can be far off, and in four salts with nearly degenerate d orbitals Fe's Mössbauer splittings were mostly 1.6 to 3 times too large."}, "notes": ["The gradients are for atoms at rest. Vzz is the tensor's principal value of largest size. A coupling is the size of eQVzz/h, for the isotope's tabulated quadrupole moment Q (Stone, IAEA, INDC(NDS)-0833, 2021). A site's number counts its element's sites in the structure's order.", "Spin–orbit coupling is left out, which can move the gradients at and beside U. In our tests it moved some heavy elements' by next to nothing, and Bi's in Bi₂Se₃ by over half.", "The gradients are those of the magnetic state, whose order, uneven filling of the orbitals or slight distortion can give a site a gradient or an asymmetry that the structure's symmetry forbids. Where it makes a site's atoms differ, the largest is given. An NQR line leaves out the hyperfine field of that order, which would split it.", "The remaining notes are on the crystal's structure and ground state.", "A partly filled 5f shell has several states in r²SCAN, and a calculation can end in one that is up to 0.1 eV per atom above the lowest, with another gap and another ranking of the magnetic orders.", "The ground state's moments on uranium are the spins alone, without the orbital moments that spin–orbit coupling brings. The real moments on uranium, and their order, may be quite different, or they may vanish.", "r²SCAN puts the filled 5f levels of uranium too high and the empty ones too low, so the real gap may be much wider than r²SCAN's.", "With spin–orbit coupling a gap in r²SCAN+rVV10 is usually too narrow, so it needn't be nearer the real one than the gap without.", "r²SCAN+rVV10 can choose the wrong magnetic order, or give one to a crystal that really has none."], "caution": "Some of these results are doubtful; see the notes after them.", "structure": {"cell": {"a": 7.642, "b": 4.255, "c": 9.183, "beta": 105.4}, "sites": [["Rb", "2e", 0.1843, 0.25, 0.316], ["U", "2e", 0.3095, 0.25, 0.8244], ["O", "2e", 0.0609, 0.25, 0.7656], ["Se", "2e", 0.6605, 0.25, 0.3651], ["Se", "2e", 0.6918, 0.25, 0.9601]], "relaxed_in": "r²SCAN+rVV10", "starting_structure": "a calculated one from the Alexandria database"}, "values": {"sites": {"Rb": {"Vzz_1e21_V_per_m2": 3.01, "asymmetry": 0.18, "Vzz_axis": "at 88° to its shortest bond (to O)", "isotope": "87Rb", "quadrupole_coupling_size_MHz": 9.73, "highest_NQR_line_MHz": 4.89}, "U": {"Vzz_1e21_V_per_m2": null}, "O": {"Vzz_1e21_V_per_m2": -1.08, "asymmetry": 0.12, "isotope": "17O", "quadrupole_coupling_size_MHz": 0.666, "highest_NQR_line_MHz": 0.199}, "Se1": {"Vzz_1e21_V_per_m2": -3.56, "asymmetry": 0.21}, "Se2": {"Vzz_1e21_V_per_m2": 2.01, "asymmetry": 0.99}}}, "ground_state": {"method": "r²SCAN+rVV10", "program": "dft", "energy_above_hull_meV_per_atom": 70, "magnetic_order": "antiferromagnetic"}, "notes_on_the_results": {"notes": ["In 10²¹ V/m², Vzz comes out as +14.2 (asymmetry 0.43) at U. That isn't given as a value, since the f shell may be partly filled, and this calculation can't be relied on for which of its orbitals are filled.", "Where the asymmetry is near 1, Vzz's sign and axis say little."]}, "run_times": {"this_property": ["r²SCAN+rVV10 single point with electric field gradients (20 atoms, 72 k-points, spin-polarised): 2.4 min on 16 vCPUs (Intel Xeon)."]}}